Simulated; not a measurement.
{"formula": "TbBi2O4I", "space_group": "P4/mmm", "property": "Bader charges", "method": {"name": "r²SCAN, with Bader's analysis of the density", "program": "our DFT code", "known_error": "In our tests on ten compounds of lanthanides with 4f in the core, our DFT code's charge on the lanthanide was 0.03 to 0.08 e higher than VASP's, and no other element's differed by more."}, "notes": ["A Bader charge is not an oxidation state: in a salt it's usually smaller, and in an alloy it also counts how the atoms share the space.", "Our own script averages the atoms' charges, and gives any maximum of the density on a bond between two like atoms of a non-metal or metalloid to those atoms.", "The values leave out spin–orbit coupling.", "The remaining notes are on the crystal's structure and ground state.", "Tb is calculated as trivalent, with its 4f electrons held in the core, so their moment and levels are left out. Its PAW file is pslibrary's, regenerated with an added f projector that was set by agreement with VASP.", "The gap in r²SCAN is typically 20 to 30% too narrow, by our tests.", "With spin–orbit coupling a gap in r²SCAN is usually too narrow, so it needn't be nearer the real one than the gap without.", "The ground state's values with spin–orbit coupling are our DFT code's without it, plus the changes that VASP finds in r²SCAN, since our DFT code can't add it with our PAW files that hold 4f electrons in the core."], "caution": "The crystal's structure or ground state is in some doubt; see the notes after the results.", "values": {"mean_charges_e": {"Tb": 2.25, "Bi": 1.83, "O": -1.31, "I": -0.65}, "mean_basin_volumes_Å3": {"Tb": 13.5, "Bi": 20.5, "O": 13.5, "I": 40.2}}, "structure": {"cell": {"a": 3.918, "c": 9.684}, "sites": [["Tb", "1a", 0, 0, 0], ["Bi", "2h", 0.5, 0.5, 0.2549], ["O", "4i", 0, 0.5, 0.1426], ["I", "1b", 0, 0, 0.5]], "relaxed_in": "r²SCAN", "starting_structure": "a measured one from the Crystallography Open Database"}, "ground_state": {"method": "r²SCAN", "program": "our DFT code", "energy_above_hull_meV_per_atom": 0, "magnetic_order_without_4f_moments": "none"}, "notes_on_the_results": {"notes": ["The remaining notes are on the crystal's structure and ground state.", "The ground state's band edges weren't searched for again with spin–orbit coupling, so its gap with that may be too wide."]}, "run_times": {"this_property": ["Our DFT code, r²SCAN single point with Bader charges (8 atoms, 256 k-points): 8 s on 4 vCPUs (AMD EPYC)."]}}